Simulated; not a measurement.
{"formula": "BaNb2O4", "space_group": "Pbcm", "property": "point defect", "of": {"defect": "Ba vacancy"}, "method": {"name": "HSE06 supercell at one k-point, with the atoms held where r²SCAN left them after a search in PBEsol, and corrected for its size", "program": "VASP 6.6.1, with our DFT code for the band gap and the permittivities, and pydefect 0.10.1 for the correction"}, "notes": ["Charges from +2 to −2 were calculated, in a supercell of 112 atoms whose images lie 11.8 Å apart. There, at one mean-value k-point, away from Γ, VASP relaxed eleven defect structures with PBEsol, and then, with r²SCAN, the best at each charge that the defect held. A relaxation stops, often at its first step in the second functional, once it is predicted to gain under 4 meV more in the first or 8 meV in the second, and that gain is counted. One that runs out of steps may have up to 50 meV left. The size correction (after Kumagai and Oba) uses a static permittivity of 10.6 to 15.6 by axis.", "VASP then ran HSE06 on one of the defect's structures and on the perfect cell, with the atoms held. Those are the states that were stable in r²SCAN or might become so, and the hybrid hasn't tested any other charge. The valence-band top is the perfect cell's highest level, moved by r²SCAN's step from its k-point to the true top, and the gap of 1.5 eV is HSE06's by our DFT code."], "caution": "Some of these results are doubtful; see the notes after them.", "structure": {"cell": {"a": 5.12, "b": 13.248, "c": 5.907}, "sites": [["Ba", "4d", 0.2085, 0.0038, 0.25], ["Nb", "4c", 0.3481, 0.25, 0], ["Nb", "4d", 0.1533, 0.748, 0.25], ["O", "4d", 0.4815, 0.6519, 0.25], ["O", "4d", 0.4882, 0.8451, 0.25], ["O", "8e", 0.0127, 0.1513, 0.5045]], "relaxed_in": "r²SCAN", "starting_structure": "a guess, made by putting other elements into another crystal's structure, and relaxing or resizing it with learned potentials"}, "values": {"host_band_gap_eV": 1.46, "stable_charges": null, "transition_levels": [{"charges": "0/-1", "above_valence_band_eV": null, "below_conduction_band_eV": null}, {"charges": "-1/-2", "above_valence_band_eV": null, "below_conduction_band_eV": null}]}, "ground_state": {"method": "r²SCAN", "program": "our DFT code", "energy_above_hull_meV_per_atom": 44, "magnetic_order": "none"}, "notes_on_the_results": {"notes": ["As the Fermi level rises through the gap, the defect's charge seems to go from 0 to −1, then −2. (0/−1) isn't settled: at a charge of 0, a further hole may well be held like the one before it, but this method can't show by how much. (−1/−2) isn't settled: at a charge of −1, its hole might trap itself in so polar a crystal, and no distortion that would trap it was calculated. It isn't known whether the defect can turn positive.", "Counting from the valence-band top, the study from r²SCAN's energies, in the same gap, has (0/−1) not settled; (−1/−2) not settled. Not all of that study's levels are settled.", "At a charge of −2, its 6 nearest O (at first 2.52 to 2.76 Å away) move about 0.05 Å outwards.", "The study in r²SCAN has these doubts, which the hybrid hasn't tested. Two or more of the vacancy's holes can bond the anions around it in many ways, and the search began from few of those. In our tests on cations' vacancies a wider one lowered some states by over 1 eV, and changed the stable charges of 25 of 38, mostly by adding a positive one low in the gap. So at the charges that hold that many holes the energy may be too high, and a stable charge or a level may be missing or wrong.", "The remaining notes are on the crystal's structure and ground state.", "At its size, the gap in r²SCAN is typically 20 to 40% too narrow, by our tests, and can be under half the real one."], "on_the_method": {"known_error": "This sort of defect wasn't checked systematically, but donors' levels deeper than 0.1 eV were 0.3 eV from measured ones on average, and anion vacancies' 0.5 eV."}}, "run_times": {"this_property": ["Our DFT code, r²SCAN single point (28 atoms, 24 k-points): 14 s on 4 vCPUs (Intel Xeon).", "Our DFT code, HSE06 single point with band energies (28 atoms, 36 k-points, bands at 1 k-point): 2.5 min on 32 vCPUs (Intel Xeon).", "Our DFT code, HSE06 single point (28 atoms, 36 k-points): 2.1 min on 32 vCPUs (Intel Xeon).", "Our DFT code, r²SCAN single point with band energies (28 atoms, 64 k-points, bands at 4 k-points): 37 s on 4 vCPUs (Intel Xeon).", "Our DFT code, r²SCAN DFPT Γ-point phonons, permittivity and Born charges with their ground state (28 atoms, 60 k-points, further k-points of its own for the field's response): 2.8 min on 16 vCPUs (AMD EPYC).", "pydefect, finite-size charge corrections, 10 runs: 2 to 3 s each on 4 vCPUs, summing to 26 s.", "Its runs, timed or not, include those on the perfect crystal, and the semilocal search for the defect's structures."]}}